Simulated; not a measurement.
{"formula": "Na6ZnSi2", "space_group": "C2/m", "property": "electric field gradients and quadrupole couplings", "method": {"name": "r²SCAN", "program": "dft", "known_error": "In our tests on 74 crystals, 83 quadrupole couplings of various elements lay typically 10% from the measured ones, and within 25% four times in five, though small ones can be far off."}, "notes": ["The gradients are for atoms at rest. Vzz is the tensor's principal value of largest size. A coupling is the size of eQVzz/h, for the isotope's tabulated quadrupole moment Q (Stone, IAEA, INDC(NDS)-0833, 2021). A site's number counts its element's sites in the structure's order."], "caution": "The crystal's structure or ground state is in some doubt; see the notes after the results.", "values": {"sites": {"Na1": {"Vzz_1e21_V_per_m2": -0.7, "asymmetry": 0.3, "Vzz_axis": "towards a neighbouring Na", "isotope": "23Na", "quadrupole_coupling_size_MHz": 1.75, "highest_NQR_line_MHz": 0.89}, "Na2": {"Vzz_1e21_V_per_m2": 1.4, "asymmetry": 0.39, "Vzz_axis": "at 60° to its shortest bond (to Zn)", "isotope": "23Na", "quadrupole_coupling_size_MHz": 3.51, "highest_NQR_line_MHz": 1.8}, "Na3": {"Vzz_1e21_V_per_m2": 1.87, "asymmetry": 0.0, "Vzz_axis": "at 88° to its shortest bond (to Si)", "isotope": "23Na", "quadrupole_coupling_size_MHz": 4.7, "highest_NQR_line_MHz": 2.35}, "Zn": {"Vzz_1e21_V_per_m2": -13.4, "asymmetry": 0.06, "isotope": "67Zn", "quadrupole_coupling_size_MHz": 39.4, "highest_NQR_line_MHz": 11.8}, "Si": {"Vzz_1e21_V_per_m2": 1.11, "asymmetry": 0.03}}}, "structure": {"cell": {"a": 9.617, "b": 5.186, "c": 8.901, "beta": 99.91}, "sites": [["Na", "4i", 0.1775, 0, 0.5823], ["Na", "4i", 0.2917, 0, 0.9234], ["Na", "4i", 0.4659, 0, 0.2701], ["Zn", "2a", 0, 0, 0], ["Si", "4i", 0.14, 0, 0.2422]], "relaxed_in": "r²SCAN", "starting_structure": "a calculated one from the Alexandria database"}, "ground_state": {"method": "r²SCAN", "program": "dft", "energy_above_hull_meV_per_atom": 15, "magnetic_order": "none"}, "notes_on_the_results": {"notes": ["The remaining notes are on the crystal's structure and ground state.", "In r²SCAN, a gap as narrow as this crystal's is often half the real one, or less."]}, "run_times": {"this_property": ["r²SCAN single point with electric field gradients (9 atoms, 200 k-points): 27 s on 4 vCPUs (Intel Xeon)."]}}